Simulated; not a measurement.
{"formula": "RhAsS", "space_group": "P2_13", "property": "band gap", "method": {"name": "HSE06, without phonons or spin–orbit coupling, but for the values that name the coupling", "program": "dft", "known_error": "In our tests on 13 compounds of Ru, Rh or Os without moments, to which it gave under 2.3 eV, HSE06's gap was always wider than the measured one, by 0.35 eV on average."}, "notes": ["HSE06's band edges were sought on its k-mesh, at points where the ground state's bands lie at or near their edges, and where its own levels pointed to a narrower gap. So a place that symmetry doesn't fix is usually taken from those bands, and is only rough.", "Coordinates of k are in the reciprocal axes of the conventional cell."], "values": {"band_gap_eV": 1.92, "gap_type": "indirect", "valence_top_at": "near k = (0.4, 0.4, 0)", "conduction_bottom_at": "near k = (0.45, 0.45, 0.45)", "least_direct_gap_eV": 2.25, "least_direct_gap_at": "near k = (0.4, 0.31, 0)", "band_gap_with_spin_orbit_eV": 1.88}, "measured": ["Measured on RhAsS (phase not stated): band gap 1.2 eV."], "structure": {"cell": {"a": 5.808}, "sites": [["Rh", "4a", 0.2526, 0.2526, 0.2526], ["As", "4a", 0.6347, 0.6347, 0.6347], ["S", "4a", 0.8628, 0.8628, 0.8628]], "relaxed_in": "r²SCAN", "starting_structure": "a calculated one from the Materials Project"}, "ground_state": {"method": "r²SCAN", "program": "dft", "energy_above_hull_meV_per_atom": 7, "band_gap_eV": 1.42, "magnetic_order": "none"}, "notes_on_the_results": {"notes": ["The gap with spin–orbit coupling is HSE06's, less the 0.04 eV that the coupling takes from the gap in r²SCAN on this structure.", "The remaining notes are on the crystal's structure and ground state.", "The crystal lies 7 meV per atom above another structure of this formula, one built by analogy with a form of CoAsS, in space group Pca2_1."]}, "run_times": {"this_property": ["HSE06 single point with band energies (12 atoms, 5×5×5 k-mesh, bands at 6 k-points): 56 s on 16 vCPUs (AMD EPYC).", "r²SCAN+SOC single point with band energies (12 atoms, 54 k-points, with a search for the band edges over many further k-points): 43 s on 16 vCPUs (AMD EPYC).", "Together these used 26 vCPU-minutes.", "Of these, the runs added for a study of the band edges with spin–orbit coupling (methods run: r²SCAN+SOC) used 11 vCPU-minutes.", "A calculation may also rest on runs that weren't added for it."]}}